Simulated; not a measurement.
{"formula": "K4Cu3(HAsO4)2(AsO4)2", "space_group": "P2_1/c", "property": "altermagnetism and spin splitting", "method": {"name": "r²SCAN+U (U = 3 eV on Cu)", "program": "dft", "known_error": "Its classing of a given order agreed with a second analysis for all 137 antiferromagnets in our tests, and r²SCAN overstated the largest splitting by 40% in the one metal that we set against photoemission (Yang et al., arXiv:2405.12575)."}, "notes": ["These values belong to the calculated collinear order, which may well not be the real one, and another order would have others.", "The remaining notes are on the crystal's structure and ground state.", "In our tests on ten oxides and oxychlorides of divalent Cu, the gap in r²SCAN with a U missed measured ones by 0.4 eV on average, and was from 1.0 too narrow to 0.4 too wide.", "r²SCAN+U can choose the wrong magnetic order, or give one to a crystal that really has none."], "caution": "Some of these results are doubtful; see the notes after them.", "structure": {"cell": {"a": 9.45, "b": 10.027, "c": 9.65, "beta": 118.21}, "sites": [["K", "4e", 0.2629, 0.006, 0.8228], ["K", "4e", 0.4068, 0.1229, 0.3386], ["Cu", "2a", 0, 0, 0], ["Cu", "4e", 0.1173, 0.6541, 0.879], ["H", "4e", 0.3792, 0.1985, 0.6202], ["As", "4e", 0.1017, 0.207, 0.4545], ["As", "4e", 0.3154, 0.668, 0.689], ["O", "4e", 0.007, 0.1494, 0.8582], ["O", "4e", 0.0557, 0.0743, 0.3397], ["O", "4e", 0.0854, 0.1955, 0.6207], ["O", "4e", 0.2163, 0.5395, 0.567], ["O", "4e", 0.2486, 0.6795, 0.1092], ["O", "4e", 0.3021, 0.2491, 0.518], ["O", "4e", 0.3163, 0.6541, 0.8652], ["O", "4e", 0.4929, 0.141, 0.7719]], "relaxed_in": "r²SCAN+U (U = 3 eV on Cu)", "starting_structure": "a calculated one from the Materials Project"}, "values": {"is_altermagnet": true, "largest_spin_moment_within_a_sphere_μB": 0.73, "wave_type": "d", "mean_splitting_in_the_top_1_eV_of_filled_states_eV": 0.009, "mean_splitting_in_the_bottom_1_eV_of_empty_states_eV": 0.003, "largest_splitting_in_those_filled_states_eV": 0.076, "is_clearly_below_other_sorts_of_order": false, "best_other_order_less_best_altermagnet_meV_per_magnetic_atom": 0.0}, "ground_state": {"method": "r²SCAN+U", "program": "dft", "energy_above_hull_meV_per_atom": 0, "magnetic_order": "antiferromagnetic"}, "notes_on_the_results": {"notes": ["In the calculated order, spins are opposed in all of the Cu1–Cu2 pairs at 3.63 Å and in none at 3.98 Å. An element's sites are numbered as they come in the structure. The real crystal's pattern can be another.", "It is an altermagnet, of d-wave type. No translation or inversion takes one spin's atoms to the other's, but a twofold screw rotation does. So the two spins' bands are split, with a sign that changes across two surfaces through Γ. Of the orders that were searched, the best that isn't an altermagnet lies within 0.5 meV per Cu of it, which is too close to rank. That compares the best order of each sort on the structure and k-points of the search's rougher runs, and so leaves out what each gains by relaxing. The two oppose about the same shares of the near pairs of spins, so a list of orders by those shares may show them as one. An order that alternates from cell to cell is no altermagnet. For each of the 7 distinct ways to double the cell, the one that is most like this order was also run, with no atom moved from this order's own relaxed structure. The lowest of those, which alternates across the (100) planes, lies within 0.5 meV per Cu of it, which is too close to rank. The energy that is given for the best other order counts the lowest of the doubled cells too.", "The splittings leave out spin–orbit coupling, and are between each band and the same band of the other spin at its k-point. A mean splitting is over a mesh of 251 k-points that is skewed to keep off the planes where symmetry allows no splitting. The largest splitting found in the top 1 eV of the filled states is 0.076 eV, between −0.43 and −0.35 eV from the valence top, at a point near k = (0.46, 0.28, −0.29). Bands are paired in order of energy, which understates a splitting where they cross. Here k is in the reciprocal axes of the conventional cell."]}, "run_times": {"this_property": ["r²SCAN+U single point with band energies (58 atoms, 60 k-points, bands at 125 k-points, spin-polarised): 2.3 min on 16 vCPUs (AMD EPYC).", "r²SCAN+U single point, 8 runs (spin-polarised): from 86 s to 4.8 min (both of those: 116 atoms, 16 k-points) on 16 vCPUs (Intel Xeon), summing to 23 min.", "Together these used 6.8 vCPU-hours."]}}